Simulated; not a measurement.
{"formula": "Ba2Cu2Cd2S5", "space_group": "C2/m", "property": "point defect", "of": {"defect": "K on Ba's site"}, "method": {"name": "HSE06 supercell at one k-point, with the atoms held where r²SCAN left them after a search in PBEsol, and corrected for its size", "program": "VASP 6.6.1, with our DFT code for the band gap and the permittivities, and pydefect 0.10.1 for the correction", "known_error": "Only two deep acceptors' levels were checked, which were 0.06 and 0.13 eV deeper than measured; it binds localised holes less deeply than our study in r²SCAN, by up to 2 eV in the widest gaps."}, "notes": ["Charges from +1 to −1 were calculated, in a supercell of 55 atoms whose images lie 10.1 Å apart. There, at one mean-value k-point, away from Γ, VASP relaxed ten defect structures with PBEsol, and then, with r²SCAN, the best at each charge that the defect held. A relaxation stops, often at its first step in the second functional, once it is predicted to gain under 4 meV more in the first or 8 meV in the second, and that gain is counted. One that runs out of steps may have up to 50 meV left. The size correction (after Kumagai and Oba) uses a static permittivity of 11.6 to 19.9 by axis.", "Only the nearest neighbours are listed, so longer bonds may be left out.", "The remaining notes are on the crystal's structure and ground state.", "r²SCAN puts Cu's and Ag's filled d levels too high, so such a compound's gap is typically 0.6 to 1.1 eV too narrow, and can close."], "caution": "Some of these results are doubtful; see the notes after them.", "values": {"host_band_gap_eV": 2.19, "stable_charges": [0, -1], "further_charges_may_be_stable": true, "transition_levels": [{"charges": "0/-1", "above_valence_band_eV": null, "below_conduction_band_eV": null}]}, "structure": {"cell": {"a": 14.717, "b": 4.102, "c": 9.204, "beta": 113.58}, "sites": [["Ba", "4i", 0.3298, 0, 0.8038], ["Cu", "4i", 0.3759, 0, 0.4533], ["Cd", "4i", 0.0503, 0, 0.7572], ["S", "2a", 0, 0, 0], ["S", "4i", 0.1285, 0, 0.4409], ["S", "4i", 0.3369, 0, 0.1852]], "relaxed_in": "r²SCAN", "starting_structure": "a calculated one from the Open Quantum Materials Database"}, "ground_state": {"method": "r²SCAN", "program": "our DFT code", "energy_above_hull_meV_per_atom": 9, "magnetic_order": "none"}, "notes_on_the_results": {"notes": ["VASP then ran HSE06 on three of the defect's structures and on the perfect cell, with the atoms held. Those are the states that were stable in r²SCAN or might become so, and the hybrid hasn't tested any other charge. The valence-band top is the perfect cell's highest level, moved by r²SCAN's step from its k-point to the true top, and the gap of 2.2 eV is HSE06's by our DFT code.", "As the Fermi level rises through the gap, the defect's charge goes from 0 to −1. (0/−1) isn't settled: at a charge of 0, the study in r²SCAN, with self-interaction taken out, traps its hole, and the hybrid binds it less than that study does, and by under 0.6 eV if at all, on a structure from that study. It isn't known whether the defect can turn positive.", "Counting from the valence-band top, the study from r²SCAN's energies, in the same gap, has (0/−1) at 0.32 eV. That study's energy at a charge of 0 isn't plain r²SCAN's, whose self-interaction tends to spread a carrier. The trapped hole's energy is taken from its orbital, as calculated in the same structure without that carrier.", "At a charge of −1, it has 8 S at 3.21 to 3.52 Å and 3 Cu at 3.62 to 3.66 Å, where Ba had 8 S at 3.18 to 3.47 Å and 3 Cu at 3.55 to 3.64 Å.", "With self-interaction taken out, the study in r²SCAN traps a hole 0.32 eV from the valence-band top, at a charge of 0. Methods can differ by half an eV or more on such a carrier, even on one structure.", "These further numbers aren't settled. A state at a charge of 0 isn't counted, since a carrier is bound less than in r²SCAN with its self-interaction taken out. If it is counted, then by HSE06's own states, at 0 and −1, (0/−1) lies 0.18 eV above the valence-band top.", "No starting structure put a second hole into the first one's distortion, so a state with two may lie lower than any here, which would deepen its level or add one."]}, "run_times": {"this_property": ["Our DFT code, r²SCAN single point (11 atoms, 36 k-points): 12 s on 4 vCPUs (Intel Xeon).", "Our DFT code, HSE06 single point with band energies (11 atoms, 60 k-points, bands at 5 k-points): 3.1 min on 16 vCPUs (Intel Xeon).", "Our DFT code, r²SCAN single point with band energies (11 atoms, 108 k-points, bands at 4 k-points): 21 s on 4 vCPUs (Intel Xeon).", "Our DFT code, r²SCAN DFPT Γ-point phonons, permittivity and Born charges with their ground state (11 atoms, 108 k-points, further k-points of its own for the field's response): 80 s on 16 vCPUs (AMD EPYC).", "pydefect, finite-size charge corrections, 15 runs: 2 to 4 s each on 4 vCPUs, summing to 35 s.", "Its runs, timed or not, include those on the perfect crystal, and the semilocal search for the defect's structures."]}}